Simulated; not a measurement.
{"formula": "Y2PdSn2", "space_group": "C2/m", "property": "Mössbauer parameters", "of": {"nucleus": "119Sn"}, "method": {"name": "r²SCAN", "program": "dft", "known_error": "In our tests its isomer shifts missed 27 measured ones by 0.12 mm/s on average, and its splittings were typically a quarter off, and too large for tin(II)."}, "notes": ["The parameters are for atoms at rest. Velocities are for the γ ray of 23.87 keV. The splitting has the sign of eQVzz, for the excited level's tabulated quadrupole moment Q of −132 mb (Stone, IAEA, INDC(NDS)-0833, 2021). A site's number counts its element's sites in the structure's order.", "The hyperfine field rests on the calculated magnetic order, leaves out its orbital and dipolar parts, and isn't given as a value. At Sb in Pd₂MnSb it was 15% too large (Phys. Rev. C 13, OSTI 7362589).", "The isomer shift is against CaSnO₃ or SnO₂, from the density at the nucleus by a straight line that is fitted to the measured shifts of 27 sites. How well it ranks similar crystals hasn't been tested.", "Spin–orbit coupling is left out, which can move the gradients at and beside Sn. In our tests it moved some heavy elements' by next to nothing, and Bi's in Bi₂Se₃ by over half.", "The gradients are those of the magnetic state, whose order, uneven filling of the orbitals or slight distortion can give a site a gradient or an asymmetry that the structure's symmetry forbids."], "caution": "The crystal's structure or ground state is in some doubt; see the notes after the results.", "values": {"sites": {"Sn1": {"isomer_shift_mm_per_s": 1.72, "quadrupole_splitting_mm_per_s": -1.32, "Vzz_1e21_V_per_m2": 15.4, "asymmetry": 0.41, "Vzz_axis": "along a", "contact_hyperfine_field_T": null}, "Sn2": {"isomer_shift_mm_per_s": 1.78, "quadrupole_splitting_mm_per_s": -1.25, "Vzz_1e21_V_per_m2": 14.9, "asymmetry": 0.26, "Vzz_axis": "towards a neighbouring Sn", "contact_hyperfine_field_T": null}}, "mean_isomer_shift_mm_per_s": 1.75}, "structure": {"cell": {"a": 11.028, "b": 4.553, "c": 10.869, "beta": 116.68}, "sites": [["Y", "4i", 0.0075, 0, 0.3309], ["Y", "4i", 0.1819, 0, 0.1093], ["Pd", "4i", 0.2806, 0, 0.6591], ["Sn", "4i", 0.351, 0, 0.4366], ["Sn", "4i", 0.4708, 0, 0.1195]], "relaxed_in": "r²SCAN", "starting_structure": "a calculated one from the Alexandria database"}, "ground_state": {"method": "r²SCAN", "program": "dft", "energy_above_hull_meV_per_atom": 21, "magnetic_order": "ferromagnetic"}, "notes_on_the_results": {"notes": ["At Sn1 the calculation gives a contact hyperfine field of +0.6 T, counted as positive along the crystal's net spin moment.", "At Sn2 the calculation gives a contact hyperfine field of −5.2 T, counted as positive along the crystal's net spin moment.", "By Löwdin's projections, Sn1's valence shell holds 1.34 s and 3.05 p electrons, of which the p orbital along the axis of Vzz holds 0.88 electrons, and the two across it 1.09 each on average; Sn2's valence shell holds 1.34 s and 3.19 p electrons, of which the p orbital along the axis of Vzz holds 0.90 electrons, and the two across it 1.15 each on average. These counts move charge from anions to cations, so they compare only between sites with like neighbours, and to about 0.03 electron. In our tests such counts followed large changes of a gradient, but not always those of about 10%. In a few test crystals an s electron was worth about +3.6 mm/s of shift, and a p electron −0.4.", "The remaining notes are on the crystal's structure and ground state.", "DFT often gives a metal weak moments that the real one lacks, so this one's may not be real."]}, "run_times": {"this_property": ["r²SCAN single point with electric field gradients, 2 runs (10 atoms, spin-polarised): 1.7 min (960 k-points) and 2.7 min (1,620 k-points) on 16 vCPUs (AMD EPYC).", "r²SCAN single point (10 atoms, 450 k-points, spin-polarised): 82 s on 16 vCPUs (AMD EPYC).", "Together these used 92 vCPU-minutes."]}}